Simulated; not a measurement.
{"formula": "Co6AlGe", "space_group": "P4/mmm", "property": "magnetic moments under pressure", "method": {"name": "r²SCAN, from cells of slightly less and more volume with the shape and atoms relaxed, at 0 K", "program": "dft", "known_error": "In our tests of r²SCAN on three strongly magnetic metals, the net moment's fall with pressure was within 12% of the measured one in two of them, but three times too small in YFe₂, and in 29 crystals whose d ln m/d ln V was 1 or more, another meta-GGA found no magnetic order in half, and typically differed by a factor of two in the rest."}, "notes": ["The remaining notes are on the crystal's structure and ground state.", "r²SCAN puts the magnetic metals Cr, Fe and Co too low in energy beside many of their compounds, so one that has been made can seem unstable, most of all where that element is among its competing phases.", "r²SCAN can give a metal moments that are too large, or that the real one lacks, and can choose the wrong order."], "values": {"log_moment_slope_with_log_volume": 0.79, "hydrostatic_bulk_modulus_GPa": 191}, "structure": {"cell": {"a": 3.998, "c": 5.657}, "sites": [["Co", "1a", 0, 0, 0], ["Co", "1d", 0.5, 0.5, 0.5], ["Co", "4i", 0, 0.5, 0.247], ["Al", "1b", 0, 0, 0.5], ["Ge", "1c", 0.5, 0.5, 0]], "relaxed_in": "r²SCAN", "starting_structure": "a calculated one from the Open Quantum Materials Database"}, "ground_state": {"method": "r²SCAN", "program": "dft", "energy_above_hull_meV_per_atom": 27, "magnetic_order": "ferromagnetic"}, "notes_on_the_results": {"notes": ["With 2% less and more volume (steps of 0.02 in ln V), and the shape and atoms relaxed, in the same magnetic order, the pressure changes by +4.02 and −3.64 GPa, which is a bulk modulus of 191 GPa. Each 1% of volume changes a by 0.33% and c by 0.35%.", "The integral of the spin density's size, which is 1.34 μB per atom, changes by −1.54% when squeezed and by +1.63% when stretched, so d ln m/d ln V is 0.79. The net moment changes by −0.144 and +0.157 μB per formula unit."]}, "run_times": {"this_property": ["r²SCAN relaxation in a fixed cell, 7 runs (8 atoms, 972 k-points, spin-polarised): from 11 s (1 step) to 23 s (3 steps) on 16 vCPUs (AMD EPYC), summing to 1.9 min."]}}